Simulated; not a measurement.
{"formula": "LaYPTe", "space_group": "R3m", "property": "optical response and colour of a metal", "method": {"name": "r²SCAN+rVV10", "program": "dft", "known_error": "In our tests on 21 metals, its reflectance near 633 nm missed the measured one by 4 percentage points in the median, but by 19 to 28 in copper, TiN and AuAl₂, and in an earlier test by 38 in VN."}, "notes": ["The spectrum is that of independent particles, without local fields or spin–orbit coupling. The free electrons' damping isn't calculated, but taken as 0.1 eV. The transitions between bands are smeared by 0.1 eV, and their lifetimes, which would smooth peaks and dips, are left out.", "A reflectance is a flat surface's at normal incidence, and the colour is that of its mirror reflection in daylight. They and ε are means over polarisations. The film is free-standing and has that mean ε, and the sunlight is AM1.5G. The sphere is far smaller than the wavelength, and a value for a range is a mean over photon energy. The dip is the lowest clear local minimum from 390 to 750 nm, and its place is only rough.", "r²SCAN+rVV10 misplaces the f levels of La, so the transitions from or to them are unreliable.", "The lowest plasmon is taken as the first energy at which ε₁ rises through zero with an ε₂ under 2, or under 5 if that zero is sharp. The strongest peak of energy loss can lie far higher."], "structure": {"cell": {"a": 4.175, "c": 22.462}, "sites": [["La", "3a", 0, 0, 0], ["Y", "3a", 0, 0, 0.1929], ["P", "3a", 0, 0, 0.5933], ["Te", "3a", 0, 0, 0.4337]], "relaxed_in": "r²SCAN+rVV10", "starting_structure": "a calculated one from the Alexandria database"}, "values": {"unscreened_plasma_energy_of_free_electrons_eV": 2.86, "least_unscreened_plasma_energy_over_polarisations_eV": 0.99, "polarisation_of_plasmon_and_onset": "across c", "lowest_plasmon_eV": 0.93, "interband_onset_eV": 0.95, "width_of_clear_window_above_plasmon_eV": 0.02, "reflectance_percent": {"450 nm": 29, "550 nm": 26, "633 nm": 28, "650 nm": 27}, "permittivity_at_633_nm": {"ε1": 6.1, "ε2": 6.4}, "dip_in_reflectance": {"wavelength_nm": 520, "reflectance_percent": 24}, "interband_ε2": {"0.5 eV": 0.0, "0.75 eV": 0.02, "1 eV": 1.6, "1.25 eV": 5.5, "1.5 eV": 11, "2 eV": 6.3, "3 eV": 6.6, "5 eV": 8.0}, "colour_CIELAB": {"L*": 59, "a*": 5, "b*": -3, "C*": 6}, "sunlight_absorbed_by_an_opaque_piece_percent": 66, "daylight_through_a_10_nm_film_percent": 55, "width_of_hyperbolic_range_eV": 0.58, "absorption_of_a_small_sphere_in_water_um2_per_um3": {"400 to 700 nm": 9.2, "700 to 1350 nm": 7.0}, "mean_interband_ε2_from_800_to_2500_nm": 3.4}, "ground_state": {"method": "r²SCAN+rVV10", "program": "dft", "energy_above_hull_meV_per_atom": 94, "magnetic_order": "none"}, "notes_on_the_results": {"notes": ["The free electrons' plasma energy is 2.86 eV (3.4 across c and 1.0 along c). The plasmon is given for light polarised across c, where the crystal conducts best. With the transitions between bands, the lowest plasmon lies at 0.93 eV, where that polarisation's ε₁ rises through zero and ε₂, with the free electrons' part, is 2.2. With such a loss a zero counts only if its width is under a fifth of its energy, and this one's width is 0.12 eV, which depends on the assumed damping. By axis, the lowest plasmons are: 0.93 eV across c and none under 8 eV (a zero at 0.24 eV is too damped) along c.", "Up to 8 eV, the mean ε₂ of the transitions between bands has local peaks of 13 at 1.6 eV, 11 at 3.6 eV and 8.6 at 6.2 eV. For light polarised across c, the ε₂ of the transitions between bands first reaches 1 at 0.95 eV. It stays under 1 from the plasmon up to 0.95 eV, which is a clear window of 0.02 eV, less than the transitions are smeared by.", "At 633 nm, by axis, ε is 6.2 + 3.2i across c and 5.8 + 13i along c. Depending on the polarisation, it reflects 22% across c and 41% along c, a contrast of 19 points.", "Between 0.5 and 5 eV, a small sphere of it in water absorbs with its most prominent peak at 0.85 eV, where its cross-section for each volume is 29 μm² per μm³ and ε is −3.5 + 2.1i for the polarisation that absorbs most. By 5 eV that cross-section has risen further, to 46. The sphere's plasmon needs ε₁ near −3.5 and a small ε₂.", "From 0.3 eV, the lowest energy that is looked at, to 0.88 eV the crystal is hyperbolic: ε₁ is negative for one polarisation and positive for another, and in both larger in size than ε₂. The loss matters least at 0.58 eV, where ε is −23 + 5.8i across c and 13 + 0.49i along c. Its upper end is set by the negative ε₁, and just beyond it ε is −1.7 + 2.1i across c."]}, "run_times": {"this_property": ["r²SCAN+rVV10 single point with independent-particle optics (4 atoms, 578 k-points, 289-point k-mesh for the optics, 71 bands, k·p interpolation between the k-points): 34 s on 4 vCPUs (AMD EPYC)."]}}